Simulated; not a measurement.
{"formula": "Ir2MoSi", "space_group": "P4/mmm", "property": "electric field gradients and quadrupole couplings", "method": {"name": "r²SCAN", "program": "dft", "known_error": "In our tests on 74 crystals, none a known magnet or with a U, 83 quadrupole couplings lay typically 10% from the measured ones, but small ones can be far off, and in four salts with nearly degenerate d orbitals Fe's Mössbauer splittings were mostly 1.6 to 3 times too large."}, "notes": ["Spin–orbit coupling is left out, which can move the gradients at and beside Ir. In our tests it moved some heavy elements' by next to nothing, and Bi's in Bi₂Se₃ by over half.", "The gradients are those of the magnetic state, whose order, uneven filling of the orbitals or slight distortion can give a site a gradient or an asymmetry that the structure's symmetry forbids."], "caution": "Some of these results are doubtful; see the notes after them.", "structure": {"cell": {"a": 2.811, "c": 7.011}, "sites": [["Ir", "2g", 0, 0, 0.2894], ["Mo", "1c", 0.5, 0.5, 0], ["Si", "1d", 0.5, 0.5, 0.5]], "relaxed_in": "r²SCAN", "starting_structure": "a calculated one from the Alexandria database"}, "values": {"sites": null}, "ground_state": {"method": "r²SCAN", "program": "dft", "energy_above_hull_meV_per_atom": 75, "magnetic_order": "antiferromagnetic"}, "notes_on_the_results": {"notes": ["The gradients are for atoms at rest. Vzz is the tensor's principal value of largest size, in 10²¹ V/m², and η its asymmetry. C_Q is the size of eQVzz/h, for ¹⁹¹Ir, which has spin 3/2 and Q = +816 mb (Stone, IAEA, INDC(NDS)-0833, 2021). None is given as a value, since a gradient at Ir didn't settle.", "The gradient at Ir didn't settle, since its Vzz of about +0.02 changes by 0.16 on a coarser mesh of k-points.", "Vzz at other sites: Mo −1.34, Si −0.96.", "At another element's site that isn't called unsure, a coarser mesh of k-points may change the gradient by up to a quarter, or by 0.04 × 10²¹ V/m² where it is small.", "The remaining notes are on the crystal's structure and ground state.", "Only some starts reach its moments, and DFT often gives such a metal moments that the real one lacks, so this one's may not be real."]}, "run_times": {"this_property": ["r²SCAN single point with electric field gradients, 2 runs (8 atoms, spin-polarised, 800 eV cutoff): 50 s (1,690 k-points) and 1.7 min (3,584 k-points) on 16 vCPUs (Intel Xeon)."]}}